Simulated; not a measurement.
{"formula": "Au8Zn", "space_group": "I4/mmm", "property": "electric field gradients and quadrupole couplings", "method": {"name": "r²SCAN", "program": "dft", "known_error": "These runs use's own PAW data, which differ from the ground state's."}, "notes": ["The gradients are for atoms at rest. Vzz is the tensor's principal value of largest size. A coupling is the size of eQVzz/h, for the isotope's tabulated quadrupole moment Q (Stone, IAEA, INDC(NDS)-0833, 2021). A site's number counts its element's sites in the structure's order.", "Spin–orbit coupling is left out, which can move the gradients at and beside Au. In our tests it moved some heavy elements' by next to nothing, and Bi's in Bi₂Se₃ by over half."], "caution": "Some of these results are doubtful; see the notes after them.", "values": {"sites": {"Au1": {"Vzz_1e21_V_per_m2": -6.79, "asymmetry": 0.1, "Vzz_axis": "at right angles to c", "isotope": "197Au", "quadrupole_coupling_size_MHz": 89.8, "highest_NQR_line_MHz": 45.0}, "Au2": {"Vzz_1e21_V_per_m2": 4.08, "asymmetry": 0.7, "Vzz_axis": "at right angles to c (along its bonds to Au and Zn)", "isotope": "197Au", "quadrupole_coupling_size_MHz": 54.0, "highest_NQR_line_MHz": 29.1}, "Zn": {"Vzz_1e21_V_per_m2": -0.55, "asymmetry": 0.0, "isotope": "67Zn", "quadrupole_coupling_size_MHz": 1.62, "highest_NQR_line_MHz": 0.485}}}, "structure": {"cell": {"a": 8.802, "c": 3.988}, "sites": [["Au", "8h", 0.3384, 0.3384, 0], ["Au", "8i", 0.3302, 0, 0], ["Zn", "2a", 0, 0, 0]], "relaxed_in": "r²SCAN", "starting_structure": "a guess, made by putting other elements into a known structure and scaling its cell"}, "ground_state": {"method": "r²SCAN", "program": "dft", "energy_above_hull_meV_per_atom": 8, "magnetic_order": "none"}, "notes_on_the_results": {"notes": ["By Löwdin's projections in the DFT code, Au1's d orbitals hold 9.78 electrons, and dxy + dx²−y² − (dxz + dyz)/2 − dz² is +0.01, with z along the axis of Vzz; Au2's d orbitals hold 9.78 electrons, and dxy + dx²−y² − (dxz + dyz)/2 − dz² is 0.00, with z along the axis of Vzz. These counts move charge from anions to cations, so they compare only between sites with like neighbours, and to about 0.03 electron. A positive imbalance makes Vzz more positive, but uneven p orbitals, which aren't counted, often outweigh it.", "The gradient at Au1 and Au2 is less sure than the known error says. Those of linear gold(I) were 11 to 38% too small, and those of square-planar gold(III) up to 1.9 mm/s off, most of all where the measured one is near zero.", "At Zn, a coarser mesh of k-points may change the gradient by up to a quarter, or by 0.04 × 10²¹ V/m² where it is small."]}, "run_times": {"this_property": ["r²SCAN single point with electric field gradients (9 atoms, 3,000 k-points): 2.2 min on 4 vCPUs (Intel Xeon).", "r²SCAN single point with electric field gradients on a coarser k-mesh as a check (9 atoms, 1,296 k-points): 27 s on 4 vCPUs (Intel Xeon).", "r²SCAN single point (9 atoms, 648 k-points): 58 s on 4 vCPUs (Intel Xeon).", "Together these used 15 vCPU-minutes."]}}